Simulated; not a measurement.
{"formula": "TaMn2", "space_group": "P6_3/mmc", "property": "relaxed structure and ground state", "method": {"name": "rVV10", "program": "VASP 6.6.1", "in_general": "The crystal is relaxed with density functional theory in VASP, a plane-wave PAW code, using rVV10, a nonlocal van der Waals functional, with spin. DFT starts from a learned potential's guess (PET-MAD or PET-OMat) where that lies near the starting structure, and from the starting structure too where the guess goes far. A few collinear magnetic orders are tried wherever a moment survives, and the relaxation keeps the starting symmetry unless such an order lowers it. All this is at 0 K, for perfectly ordered crystals, without zero-point energy, spin–orbit coupling or a Hubbard U. VASP gives the energies, forces and stresses, and our own optimiser moves the atoms and the cell, with the stress corrected for the finite cutoff.", "caveats": ["This functional's exchange is a GGA's, which makes a magnetic insulator's gap far too narrow, or closes it. In our test rev-vdW-DF2 gave NiCl₂ 1.0 eV, where HSE06 gave 4.2."]}, "notes": ["This functional's exchange is a GGA's, which makes a magnetic insulator's gap far too narrow, or closes it. In our test rev-vdW-DF2 gave NiCl₂ 1.0 eV, where HSE06 gave 4.2."], "structure": {"cell": {"a": 4.831, "c": 7.959}, "sites": [["Ta", "4f", "1/3", "2/3", 0.0639], ["Mn", "2a", 0, 0, 0], ["Mn", "6h", 0.8284, 0.6568, 0.25]], "relaxed_in": "rVV10", "starting_structure": "a calculated one from the Materials Project", "before_relaxation": {"space_group": "P6_3/mmc", "cell": {"a": 4.952, "c": 7.869}, "sites": [["Ta", "4f", "1/3", "2/3", 0.0603], ["Mn", "2a", 0, 0, 0], ["Mn", "6h", 0.8301, 0.6602, 0.25]]}}, "values": {"volume_Å3_per_atom": 13.41, "density_g_per_cm3": 12.01, "formation_energy_eV_per_atom": -0.27, "band_gap_eV": 0.0, "magnetic_order": "antiferromagnetic", "net_spin_moment_μB_per_formula_unit": 0.0, "largest_atomic_spin_moment_μB": 0.91}, "notes_on_the_results": {"notes": ["Relaxed TaMn₂: space group P6_3/mmc, 12 atoms in the primitive cell, 13.41 Å³ per atom, 12.01 g/cm³", "Neighbours: Ta has 12 Mn (6 at 2.83 and 6 at 2.84 Å) and 4 Ta (1 at 2.96 and 3 at 2.97 Å). Mn1 has 6 Mn at 2.45 Å and 6 Ta at 2.84 Å [icosahedron]. Mn2 has 6 Mn (2 at 2.34, 2 at 2.45 and 2 at 2.49 Å) and 6 Ta (4 at 2.83 and 2 at 2.84 Å) [icosahedron].", "Formation energy: −0.270 eV per atom, from bcc Ta (space group Im-3m) and antiferromagnetic γ-Mn (space group I4/mmm, not its usual form).", "Magnetism: antiferromagnetic, with no net moment. Spins are opposed in 2/3 of the Mn2–Mn2 pairs at 2.34 Å and in none of the Mn1–Mn2 pairs at 2.45 Å. The moments within atomic spheres, whose radii are about 0.4 of each atom's shortest bond and so grow with it, are Mn1 ±0.91; Mn2 ±0.70 and ±0.56 μB. DFT often gives a metal weak moments that the real one lacks, so these may not be real.", "This is the lowest state found from 33 collinear starts. On the structure relaxed from parallel spins, rougher runs with fewer k-points give the states these energies in meV per Mn, by the share of pairs that are opposed: this order (2/3 of Mn2–Mn2 at 2.34 Å, none of Mn1–Mn2 at 2.45 Å, none of Mn1–Mn1 at 3.96 Å, 2/3 of Mn2–Mn2 at 4.18 Å and none at 4.21 Å), −7.0; parallel (0.2 to 0.6 μB on Mn), −1.8; parallel (0.3 to 0.6 μB on Mn), −1.8; no moments, 0. With each relaxed and with the full k-points, this state lies 6.7 meV per Mn below parallel spins. The list leaves out further states, from −1.1 up.", "This order strains the crystal by up to 0.2% and shifts atoms by up to 0.01 Å, which is averaged out in the structure above.", "Band gap (rVV10): none, so it is a metal. The density of states at the Fermi level, averaged over about 0.1 eV, is 1.18 per eV per atom."]}, "run_times": {"this_calculation": ["VASP, rVV10 single point, 32 runs (12 atoms): from 1.8 min (196 k-points, light settings) to 22 min (196 k-points, spin-polarised, light settings) on 16 vCPUs, summing to 4.6 h.", "VASP, rVV10 single point, 8 runs (24 atoms, spin-polarised): from 14 min to 25 min (both of those: 96 k-points, light settings) on 32 vCPUs, summing to 2.3 h.", "The learned potential PET-OMat, finite-difference Hessian to precondition DFT's relaxation, 8 runs: from 8 s (12 atoms) to 17 s (24 atoms) on 4 vCPUs, summing to 1.7 min.", "VASP, rVV10 relaxation, 4 runs (12 atoms): from 8.0 min (320 k-points, 4 steps) to 34 min (144 k-points, spin-polarised, 8 steps) on 16 vCPUs, summing to 88 min.", "VASP, rVV10 relaxation, 4 runs (24 atoms, spin-polarised): from 37 min (60 k-points, 6 steps) to 75 min (54 k-points, 11 steps) on 32 vCPUs, summing to 4.0 h.", "VASP, rVV10 single point with band energies (24 atoms, 160 k-points, bands at 102 k-points, spin-polarised): 51 min on 32 vCPUs (Intel Xeon).", "Together these used 326 vCPU-hours."]}}